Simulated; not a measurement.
{"formula": "MnTe2", "space_group": "Pa-3", "property": "relaxed structure and ground state", "method": {"name": "PBE", "program": "dft", "in_general": "The crystal is relaxed with density functional theory in a plane-wave PAW code, using PBE, a GGA functional, with spin. DFT starts from a learned potential's guess (PET-MAD or PET-OMat) where that lies near the starting structure, and from the starting structure too where the guess goes far. A few collinear magnetic orders are tried wherever a moment survives, and the relaxation keeps the starting symmetry unless such an order lowers it. All this is at 0 K, for perfectly ordered crystals, without zero-point energy, spin–orbit coupling, a Hubbard U or long-range dispersion forces.", "caveats": ["The ground state's runs didn't search the filling of the open d or f shell, so a state of lower energy, perhaps with a gap, may have been missed."]}, "structure": {"cell": {"a": 6.619}, "sites": [["Mn", "4a", 0, 0, 0], ["Te", "8c", 0.3673, 0.3673, 0.3673]], "relaxed_in": "PBE", "starting_structure": "a measured one from the Crystallography Open Database", "before_relaxation": {"space_group": "Pa-3", "cell": {"a": 6.943}, "sites": [["Mn", "4a", 0, 0, 0], ["Te", "8c", 0.386, 0.386, 0.386]]}}, "values": {"volume_Å3_per_atom": 24.17, "density_g_per_cm3": 7.1, "formation_energy_eV_per_atom": -0.106, "band_gap_eV": 0.0, "magnetic_order": "antiferromagnetic", "net_spin_moment_μB_per_formula_unit": 0.0, "largest_atomic_spin_moment_μB": 3.22}, "measured": ["Measured at an unlisted temperature: a = 6.943 Å (Elliott, Journal of the American Chemical Society, 1937; COD 1011352). Cells that old were often given in kX units, and so may be 0.2% too short. The relaxed volume is 13.4% smaller. In the measured cell, the relaxed fractional coordinates put every atom within 0.23 Å of its measured place. One Te atom's nearest Te in the measured crystal lies at 2.74 Å, and in the relaxed one those two lie 3.04 Å apart. Either the calculation or the measurement may be at fault, since published coordinates are often much less sure than the cell."], "notes_on_the_results": {"notes": ["Relaxed MnTe₂: space group Pa-3, 12 atoms in the primitive cell, 24.17 Å³ per atom, 7.10 g/cm³", "Neighbours: Mn has 6 Te at 2.73 Å [MnTe₆ octahedron, angles 84 to 96°]. Te has 3 Mn at 2.73 Å and 1 Te at 3.04 Å.", "DFT ends in this structure both from the starting structure and from a learned potential's guess.", "Formation energy: −0.106 eV per atom, from α-Mn (space group I-43m, taken as ferrimagnetic, unlike the real metal) and trigonal Te (space group P3_121).", "Magnetism: antiferromagnetic, with no net moment. Spins are opposed in 2/3 of the Mn–Mn pairs at 4.68 Å and in 1/3 at 6.62 Å. The moments within atomic spheres, whose radii are about 0.4 of each atom's shortest bond and so grow with it, are Mn ±3.22, Te ±0.03 μB.", "This is the lowest state found from 18 collinear starts. On one structure close to the final one, rougher runs with fewer k-points give the states these energies in meV per Mn, by the share of Mn–Mn pairs that are opposed: this order (2/3 at 4.68 Å and 1/3 at 6.62 Å), −35; 2/3 at 4.68 Å and none at 6.62 Å, −21; parallel, 0; half at 4.68 Å and all at 6.62 Å, +14.2. With each relaxed and with the full k-points, this state lies 13.5 meV per Mn below parallel spins. The list leaves out further states, from +19.7 up.", "This order strains the crystal by up to 0.3% and shifts atoms by up to 0.02 Å, which is averaged out in the structure above. Before that averaging, Mn has 6 Te at 2.71 to 2.75 Å.", "Band gap (PBE): none, so it is a metal. The density of states at the Fermi level, averaged over about 0.1 eV, is 0.86 per eV per atom."]}, "run_times": {"this_calculation": ["PBE single point, 24 runs (12 atoms): from 5 s (54 k-points, spin-polarised, light settings) to 48 s (432 k-points, spin-polarised) on 4 vCPUs (AMD EPYC), summing to 7.2 min.", "PBE single point, 23 runs (spin-polarised): from 5 s (24 atoms, 4×4×4 k-mesh, light settings) to 46 s (24 atoms, 216 k-points) on 16 vCPUs, summing to 7.2 min.", "PBE relaxation, 10 runs (spin-polarised): from 6 s (12 atoms, 128 k-points, 4 steps) to 53 s (12 atoms, 128 k-points, 9 steps) on 16 vCPUs, summing to 4.8 min.", "PBE relaxation (12 atoms, 54 k-points, spin-polarised, 6 steps): 46 s on 4 vCPUs (AMD EPYC).", "PBE single point with band energies (24 atoms, 216 k-points, bands at 107 k-points, spin-polarised): 2.4 min on 16 vCPUs (AMD EPYC).", "Together these used 4.3 vCPU-hours."]}}